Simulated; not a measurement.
{"formula": "Zr2Ni2Sn", "space_group": "P4/mbm", "property": "surface energy and work function", "of": {"face": "(1 1 0)", "terminations": ["2 Sn, with Zr at 0.81 Å beneath it as cut", "Zr, with Ni at 0.45 Å beneath it as cut"]}, "method": {"name": "r²SCAN on a slab", "program": "dft", "known_error": "In our r²SCAN tests, work functions were 0.2 eV too low on average and up to 0.7 (37 faces of 16 crystals), and five elements' mean surface energies within 21% of measurement; compounds' are untested."}, "notes": ["The slab has no spin, so any moment that Ni would take up at the face is left out.", "The surface stress is rough: in our test on one face of a metal, it went from 0.8 to 1.9 N/m with the mesh and the thickness.", "The cut breaks 23.4 Zr–Sn (3.13 Å), 11.7 Ni–Sn (2.80 Å) and 11.7 Zr–Ni (2.67 Å) bonds per nm², for the two new faces together.", "The slab's two sides differ, so its energy and stress are their means, and any pair of numbers is in the order of the terminations.", "The slab is bare and stoichiometric. A learned potential (PET-OMat) chose its cut and starting positions, from which r²SCAN relaxed it, with its middle held. A reconstruction may have been missed, and no other thickness was tried.", "The values leave out spin–orbit coupling.", "The remaining notes are on the crystal's structure and ground state.", "A real form can lie above another if it is made at high pressure or temperature. DFT can also misrank two forms, as r²SCAN puts rutile above anatase, and hcp Co above bcc."], "structure": {"cell": {"a": 7.076, "c": 3.411}, "sites": [["Zr", "4g", 0.1693, 0.6693, 0], ["Ni", "4h", 0.3752, 0.8752, 0.5], ["Sn", "2b", 0, 0, 0.5]], "relaxed_in": "r²SCAN", "starting_structure": "a measured one from the Crystallography Open Database", "slab": {"atoms": 30, "thickness_A": 15.0, "surface_cell": {"a": 3.41, "b": 10.01, "gamma": 90.0}}}, "values": {"mean_surface_energy_J_per_m2": 1.84, "work_function_eV": [4.65, 3.45], "mean_tensile_surface_stress_averaged_over_directions_N_per_m": 1.6, "outer_atoms_move_out_from_slab_middle_A": [{"Sn": -0.08}, {"Zr": -0.28}]}, "ground_state": {"method": "r²SCAN", "program": "dft", "energy_above_hull_meV_per_atom": 46, "magnetic_order": "none"}, "notes_on_the_results": {"notes": ["Another cut of this face gives 1.84 J/m², as the mean of its two sides.", "Another cut of this face gives 1.83 J/m².", "The remaining notes are on the crystal's structure and ground state.", "Another structure of this formula, one from the Materials Project in space group P4_2/mnm, lies 9 meV per atom below the crystal."]}, "run_times": {"this_property": ["The learned potential PET-OMat, first guess at the structure, which DFT may not use (10 atoms): 9 s on 4 vCPUs (Intel Xeon).", "The learned potential PET-OMat, screening and relaxations of candidate slabs, 3 runs (at most 112 atoms): from 33 s (1 face) to 4.8 min (10 faces) on 16 vCPUs (AMD EPYC), summing to 6.4 min.", "r²SCAN relaxation in a fixed cell, 5 runs (cell with vacuum): from 61 s (50 atoms, 24 k-points, 6 steps) to 1.9 min (60 atoms, 22 k-points, 5 steps) on 16 vCPUs, summing to 6.7 min.", "r²SCAN single point, 9 runs: from 14 s (10 atoms, 1,296 k-points) to 5.3 min (60 atoms, 48 k-points, cell with vacuum) on 16 vCPUs, summing to 13 min.", "Together these used 6.9 vCPU-hours.", "These runs were for 5 cuts of its faces together."]}}